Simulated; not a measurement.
{"formula": "YMg3Cu", "space_group": "Cmmm", "property": "relaxed structure and formation energy", "method": {"name": "r²SCAN", "program": "dft", "known_error": "On alloys and other crystals with few anions or none in our tests, it missed measured formation enthalpies by 0.05 eV per atom and volumes by 1.5% on average. Its competing phases and elements may have used any of our builds. Put on one zero, their energies agreed within 0.13 meV per atom in nine of ten, but about one magnetic run in fifty ended in another state."}, "notes": ["A learned potential took the relaxation's first steps, and DFT finished it. No distortion of lower symmetry was looked for, except any that an order of spins or orbitals brings, so the crystal may be unstable against one.", "The hull is built from a list of measured and predicted phases of these elements, in the same method. Most of those were relaxed by a learned potential and then loosely by DFT, which in a few left the potential's cell as it was.", "In our tests the cohesive energies of 22 transition metals missed by 0.4 eV per atom on average, and a compound carries its elements' errors in proportion.", "The states at the Fermi level are averaged over about 0.1 eV.", "A label such as Mg1 counts that element's sites, in the structure's order.", "The formation energy is relative to hcp Y (ferromagnetic in r²SCAN, unlike the real metal; the moments lower that metal by about 40 meV per Y atom), hcp Mg and fcc Cu.", "Our list of phases has no other structure of this formula, so none was compared."], "structure": {"cell": {"a": 8.252, "b": 12.167, "c": 4.342}, "sites": [["Y", "4i", 0, 0.2928, 0], ["Mg", "2a", 0, 0, 0], ["Mg", "2c", 0.5, 0, 0.5], ["Mg", "8q", 0.1957, 0.128, 0.5], ["Cu", "4g", 0.3151, 0, 0]], "relaxed_in": "r²SCAN", "before_relaxation": {"source": "a calculated one from the Alexandria database", "space_group": "Cmmm", "cell": {"a": 8.331, "b": 12.201, "c": 4.329}, "sites": [["Y", "4i", 0, 0.292, 0], ["Mg", "2a", 0, 0, 0], ["Mg", "2c", 0.5, 0, 0.5], ["Mg", "8q", 0.1954, 0.1295, 0.5], ["Cu", "4g", 0.313, 0, 0]]}}, "values": {"formation_energy_eV_per_atom": -0.125, "energy_above_hull_meV_per_atom": 22, "cohesive_energy_eV_per_atom": 2.75, "band_gap_eV": 0.0, "states_at_fermi_level_per_eV_per_atom": 0.52, "unenhanced_sommerfeld_coefficient_mJ_per_K2_per_mol_of_atoms": 1.23, "density_g_per_cm3": 3.43, "volume_Å3_per_atom": 21.8, "magnetic_order": "none", "dimensions_of_bonding": 3, "is_polar": false, "nearest_neighbours_Å": {"Mg–Cu": 2.6, "Y–Cu": 2.95}, "neighbours": {"Y": "2 Cu at 2.95 Å (62° apart) and 11 Mg at 3.33 to 3.56 Å", "Mg1": "2 Cu at 2.60 Å (180° apart), 8 Mg at 3.12 Å and 2 Y at 3.56 Å [cuboctahedron]", "Mg2": "4 Cu at 2.65 Å, 4 Mg at 2.95 Å and 4 Y at 3.33 Å [distorted icosahedron]", "Mg3": "2 Cu at 2.85 Å, 6 Mg at 2.95 to 3.23 Å and 4 Y (2 at 3.37 and 2 at 3.46 Å)", "Cu": "7 Mg (1 at 2.60, 2 at 2.65 and 4 at 2.85 Å), 2 Y at 2.95 Å and 1 Cu at 3.05 Å"}, "lowest_mixture_of_other_formulas": [{"formula": "Y5Mg16Cu5", "space_group": "Cmcm", "share_of_atoms": 0.693, "formation_energy_eV_per_atom": -0.143, "structure_is_from": "the Materials Project"}, {"formula": "Y5Mg13Cu5", "space_group": "Cmcm", "share_of_atoms": 0.307, "formation_energy_eV_per_atom": -0.157, "structure_is_from": "the Materials Project"}], "energy_above_that_mixture_meV_per_atom": 22}, "notes_on_the_results": {"notes": ["The relaxed crystal is itself among the listed phases, one from Alexandria.", "No lower state came from starting with parallel or opposed spins."]}, "run_times": {"relaxation_and_ground_state": ["The learned potential PET-MAD, first guess at the structure, which DFT may not use (10 atoms): 10 s on 4 vCPUs (AMD EPYC).", "r²SCAN single point, 11 runs: from 7 s (10 atoms, 144 k-points, light settings) to 38 s (10 atoms, 144 k-points, spin-polarised, light settings) on 4 vCPUs, summing to 3.5 min.", "r²SCAN relaxation, 2 runs (10 atoms): 25 s (180 k-points, 6 steps) and 28 s (384 k-points, 5 steps) on 4 vCPUs (Intel Xeon 6975P-C).", "r²SCAN single point with band energies (10 atoms, 224 k-points, bands at 168 k-points): 14 s on 4 vCPUs (AMD EPYC 9R45).", "Together these used 19 vCPU-minutes."]}}